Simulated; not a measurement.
{"formula": "W3O8", "space_group": "Pbam", "property": "magnetic ground state among collinear orders", "method": {"name": "r²SCAN+U (U = 3 eV on W)", "program": "dft", "known_error": "On oxides and halides with a U in our tests, it told rightly whether a magnet has a net moment or is an antiferromagnet in 158 of 184, missed measured ordered moments by 0.3 μB on average, and gave an order to 10 of 11 that really have none. Its competing phases and elements may have used one too. Put on one zero, their energies agreed within 0.13 meV per atom in nine of ten, but about one magnetic run in fifty ended in another state."}, "notes": ["The moments are spins alone, and a site's is that within a sphere whose radius is about 0.4 of its atom's shortest bond. That holds only a third to three quarters of a 4d or 5d ion's spin.", "A label such as W1 counts that element's sites, in the structure's order.", "The values with spin–orbit coupling rest on a further run, with no atom moved and the spins started along c. All the others leave it out.", "A real form can lie above another if it is made at high pressure or temperature. DFT can also misrank two forms, as r²SCAN puts rutile above anatase, and hcp Co above bcc.", "The magnetic orders were compared without spin–orbit coupling, which is strong on W, and can change which is lowest.", "A U can give moments to a compound with one d electron that really has none, as it does the metal SrVO₃, and VO₂, whose ions really pair."], "caution": "Some of these results are doubtful; see the notes after them.", "structure": {"cell": {"a": 10.375, "b": 14.235, "c": 3.787}, "sites": [["W", "4g", 0.0299, 0.112, 0], ["W", "4g", 0.1264, 0.6688, 0], ["W", "4g", 0.212, 0.4149, 0], ["O", "4g", 0.0659, 0.3453, 0], ["O", "4g", 0.1134, 0.9883, 0], ["O", "4g", 0.1377, 0.5292, 0], ["O", "4g", 0.1322, 0.8151, 0], ["O", "4g", 0.183, 0.1716, 0], ["O", "4h", 0.0236, 0.1134, 0.5], ["O", "4h", 0.1248, 0.6707, 0.5], ["O", "4h", 0.227, 0.4089, 0.5]], "relaxed_in": "r²SCAN+U (U = 3 eV on W)", "starting_structure": "a calculated one from the Materials Project"}, "values": {"magnetic_order": "antiferromagnetic", "kind_of_order_is_decided_in_this_method": true, "net_moment_μB_per_formula_unit": 0.0, "site_moments_μB": {"W1": [0.2, -0.2], "W2": [0.6, -0.6], "O1": [0.04, -0.04], "O3": [0.05, -0.05], "O5": [0.06, -0.06], "O6": [0.06, -0.06], "O7": [0.11, -0.11]}, "with_spin_orbit": {"sizes_of_spin_moments_μB": {"W": {"from": 0.01, "to": 0.58}}}, "without_it_on_the_same_k_points": {"sizes_of_spin_moments_μB": {"W": {"from": 0.01, "to": 0.6}}}, "list_of_orders": [{"order": "the ground state's order (spins opposed in all of the W1–W1 pairs at 3.24 Å, none of the W1–W2 pairs at 3.52 Å, all of the W2–W2 pairs at 5.50 Å and none at 5.68 Å)", "energy_meV_per_magnetic_atom": -36}, {"order": "spins opposed in all of the W2–W2 pairs at 5.50 Å and all at 5.68 Å (0.6 μB on only half of the W)", "energy_meV_per_magnetic_atom": -22}, {"order": "spins opposed in all of the W2–W2 pairs at 5.50 Å and none at 5.68 Å (0.6 μB on only half of the W)", "energy_meV_per_magnetic_atom": -7.7}, {"order": "parallel spins", "energy_meV_per_magnetic_atom": 0}]}, "ground_state": {"method": "r²SCAN+U", "program": "dft", "energy_above_hull_meV_per_atom": 25}, "notes_on_the_results": {"notes": ["By their coarse meshes of k-points, the list's energies can be several meV off.", "One compound that might be among its lowest competing phases, W₈O₂₁ (from the Materials Project, space group Pbam, with 116 atoms in its primitive cell), went uncalculated, so the energy above the hull may be too low.", "Another structure of this formula, one from the Materials Project in space group Cmmm, lies 11 meV per atom below the crystal.", "Spins are parallel out to 3.79 Å, and opposed in all of the W2–W2 pairs at 5.47 Å and in none at 5.68 Å. That leaves out the W atoms with smaller moments. The spins form alternating (100) layers, 2.6 Å apart. The pairs that O bridges at over 140° are W–O–W at 3.66 Å (151°) and 3.79 Å (176 to 178°), all parallel.", "This is the lowest state found from 20 collinear starts. The list's distances and energies, per magnetic atom, are from rougher runs with fewer k-points, on the structure relaxed from parallel spins. With the two compared states relaxed and with the full k-points, this state lies 52 meV per magnetic atom below parallel spins. The list leaves out further states, from −2.3 up. The atoms that count as magnetic here are 1/3 of the W.", "The electrons with a U may settle in several states, and this is the lowest that a search found in this cell.", "The crystal comes out as a metal with its U, which suits insulators: a U favours moments, and an order of charges or orbitals that would open a gap can be missed.", "A U works against bonds between atoms of Mo or W, and favours moments in their place: in our tests with r²SCAN, it removed the pairs of MoO₂'s measured structure, and took the real La₂Mo₂O₇ from 9 to 67 meV per atom above the hull. Here such atoms have moments and lie near enough to bond, so those moments, the structure and any gap may be false, and the crystal may seem more stable than it is."]}}